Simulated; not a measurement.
{"formula": "YSc3Rh2", "space_group": "Pmc2_1", "property": "plasma frequency and Fermi velocity", "method": {"name": "r²SCAN", "program": "The DFT code and BoltzTraP2 26.3.1", "known_error": "In our tests on 28 metals, its plasma frequencies missed the measured ones by 13% in the median and were mostly too high, most of all in the magnets Fe and FeSn, at 1.7 and 2.6 times the measured."}, "notes": ["BoltzTraP2 interpolated the bands from 966 irreducible k-points. The sums over the Fermi surface are at 300 K, without spin–orbit coupling. The plasma frequency is Drude's, unscreened. All electrons are taken to have one mean free path λ, which isn't calculated. Correlations that make electrons heavier are left out."], "structure": {"cell": {"a": 4.16, "b": 8.687, "c": 6.973}, "sites": [["Y", "2a", 0, 0.0773, 0], ["Sc", "2a", 0, 0.3333, 0.3614], ["Sc", "2b", 0.5, 0.1936, 0.6486], ["Sc", "2b", 0.5, 0.4182, 0.0187], ["Rh", "2a", 0, 0.3534, 0.7608], ["Rh", "2b", 0.5, 0.1582, 0.2666]], "relaxed_in": "r²SCAN", "starting_structure": "a calculated one from the Alexandria database"}, "values": {"plasma_frequency_eV": 1.96, "rms_fermi_velocity_1e5_m_per_s": 1.84, "resistivity_times_mean_free_path_1e-16_ohm_m2": 25.5, "lowest_plasma_frequency_eV": 1.75, "highest_plasma_frequency_eV": 2.15, "resistivity_times_mean_free_path_along_best_axis_1e-16_ohm_m2": 21.6, "resistivity_times_mean_free_path_along_worst_axis_1e-16_ohm_m2": 32.2}, "ground_state": {"method": "r²SCAN", "program": "dft", "energy_above_hull_meV_per_atom": 25, "magnetic_order": "none"}, "notes_on_the_results": {"notes": ["The plasma frequency is 2.15 eV along a, 1.96 along b and 1.75 along c, with a root mean square of 1.96. On their own k-mesh, these sums have 0.91 states per eV and atom at the Fermi level.", "The resistivity times λ is 21.6 × 10⁻¹⁶ Ω m² along a, 24.9 along b and 32.2 along c, with a harmonic mean of 25.5."]}, "run_times": {"this_property": ["r²SCAN single point with band energies, 7 runs (12 atoms, 168 k-points): from 14 s (bands at 60 k-points) to 77 s (bands at 966 k-points) on 16 vCPUs (AMD EPYC), summing to 4.2 min.", "BoltzTraP2, band interpolation and Boltzmann transport, 4 runs (12 atoms, 8 bands): from 4 s (60 irreducible k-points) to 6 s (966 irreducible k-points) on 4 vCPUs (Intel Xeon), summing to 18 s.", "Together these used 68 vCPU-minutes."]}}